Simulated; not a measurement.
{"formula": "BaCdAsF", "space_group": "P4/nmm", "property": "Seebeck coefficient against doping and temperature", "of": {"carriers": "electrons"}, "method": {"name": "Boltzmann equation at a constant relaxation time, on r²SCAN's bands with spin–orbit coupling", "program": "The DFT code and BoltzTraP2 26.3.1", "known_error": "In our only tests with gaps over 1 eV in r²SCAN, on three oxides and TiCoSb, whose gaps reach 2.2 eV, it fell short of all 14 measured coefficients, typically by a third. Our checks add no k-points between the lines that a note describes, so a value can occasionally be off by several times what they show, above all where many bands cross near an edge, as in a supercell."}, "notes": ["Each mass is that of one parabolic band with as many electrons and the same conductivity or Seebeck coefficient.", "The values without an axis are for grains of all orientations side by side.", "While one sign of carrier conducts, the coefficient depends on how the relaxation time changes with energy, and not on its length. The second set of values has scattering in proportion to the density of states, which in doped crystals missed measurements by more, nearly always falling short, and sometimes had the wrong sign.", "Doping only moves the Fermi level in the static crystal's bands, which is crude at 10²¹ per cm³. Phonon drag and polarons are left out, and whether the crystal can be so doped or so heated isn't calculated.", "The remaining notes are on the crystal's structure and ground state.", "The gap in r²SCAN is typically 20 to 30% too narrow, by our tests."], "caution": "Some of these results are doubtful; see the notes after them.", "structure": {"origin_choice": 2, "cell": {"a": 4.426, "c": 9.58}, "sites": [["Ba", "2c", 0.25, 0.25, 0.3467], ["Cd", "2a", 0.75, 0.25, 0], ["As", "2c", 0.25, 0.25, 0.8237], ["F", "2b", 0.75, 0.25, 0.5]], "relaxed_in": "r²SCAN", "starting_structure": "a calculated one from the Materials Project"}, "values": {"net_doping_per_cm3": [1e+18, 1e+19, 1e+20, 1e+21], "seebeck_coefficient_microvolt_per_K": {"300 K": [-369, -183, -56, null], "600 K": [-463, -269, -103, null], "900 K": [-518, -323, -146, null]}, "seebeck_coefficient_with_scattering_by_density_of_states_microvolt_per_K": {"300 K": [-317, -135, -36, null], "600 K": [-407, -215, -65, null], "900 K": [-460, -265, -92, null]}, "seebeck_coefficient_by_axis_microvolt_per_K": {"a": {"300 K": [-370, -184, -57, null], "600 K": [-465, -271, -104, null], "900 K": [-520, -324, -147, null]}, "c": {"300 K": [-356, -166, -18, null], "600 K": [-427, -232, -63, null], "900 K": [-482, -286, -125, null]}}, "conductivity_over_relaxation_time_1e18_per_ohm_m_s": {"300 K": [0.1, 1.0, 8.7, null], "600 K": [0.094, 0.93, 8.3, null], "900 K": [0.087, 0.86, 7.8, null]}, "conductivity_over_relaxation_time_by_axis_1e18_per_ohm_m_s": {"a": {"300 K": [0.14, 1.4, 13, null], "600 K": [0.13, 1.3, 12, null], "900 K": [0.12, 1.2, 11, null]}, "c": {"300 K": [0.017, 0.16, 0.82, null], "600 K": [0.013, 0.12, 0.74, null], "900 K": [0.01, 0.097, 0.68, null]}}, "undoped_seebeck_coefficient_microvolt_per_K": {"600 K": -452, "900 K": -300}, "undoped_seebeck_coefficient_with_scattering_by_density_of_states_microvolt_per_K": {"600 K": -937, "900 K": -643}, "undoped_seebeck_coefficient_by_axis_microvolt_per_K": {"a": {"600 K": -429, "900 K": -286}, "c": {"600 K": -1101, "900 K": -759}}, "undoped_conductivity_over_relaxation_time_1e18_per_ohm_m_s": {"600 K": 3.9e-05, "900 K": 0.0037}, "undoped_conductivity_over_relaxation_time_by_axis_1e18_per_ohm_m_s": {"a": {"600 K": 5.7e-05, "900 K": 0.0054}, "c": {"600 K": 4e-06, "900 K": 0.00031}}, "undoped_carriers_of_each_sign_per_cm3": {"600 K": 300000000000000.0, "900 K": 3.1e+16}, "fermi_level_above_the_conduction_band_bottom_eV": {"300 K": [-0.04, 0.03, 0.18, null], "600 K": [-0.15, -0.02, 0.17, null], "900 K": [-0.27, -0.09, 0.14, null]}, "conductivity_mass_in_electron_masses": {"300 K": [0.28, 0.28, 0.32, null], "600 K": [0.3, 0.3, 0.34, null], "900 K": [0.33, 0.33, 0.36, null]}, "seebeck_mass_in_electron_masses": {"300 K": [0.38, 0.38, 0.41, null], "600 K": [0.39, 0.4, 0.4, null], "900 K": [0.41, 0.41, 0.42, null]}, "highest_power_factor_over_relaxation_time_1e10_W_per_m_K2_s": {"300 K": 3.6, "600 K": 9.5, "900 K": 21}, "doping_at_that_power_factor_per_cm3": {"300 K": 2e+19, "600 K": 5e+19, "900 K": 6e+20}, "seebeck_coefficient_at_that_power_factor_microvolt_per_K": {"300 K": -124, "600 K": -144, "900 K": -77}, "with_a_coefficient_of_at_least_100_microvolt_per_K": {"highest_power_factor_over_relaxation_time_1e10_W_per_m_K2_s": {"900 K": 17}, "doping_at_that_power_factor_per_cm3": {"900 K": 1e+20}, "seebeck_coefficient_at_that_power_factor_microvolt_per_K": {"900 K": -139}}, "gap_of_these_bands_eV": 1.22}, "ground_state": {"method": "r²SCAN", "program": "dft", "energy_above_hull_meV_per_atom": 0, "magnetic_order": "none"}, "notes_on_the_results": {"notes": ["The bands have a gap of 1.22 eV, against a gap of 1.31 eV without spin–orbit coupling.", "Within 0.3 eV of their bottom, the conduction bands have minima at Γ (one valley).", "The sums count the calculated bands' states within 1.2 eV of the band edges, with BoltzTraP2's limit on the Fermi function's argument (fd._FD_XMAX) set to 60. For the second set, our script finds the mean squared velocity at each energy in bins of 0.005 meV, on up to eight randomly shifted k-meshes.", "BoltzTraP2 interpolated the bands from 457 k-points that symmetry leaves distinct, and misses further points near the edges by about 1 meV. The crystal's lattice planes lie up to 9.6 Å apart, so each k-point near a band edge was put on a line of 16 across the zone, at right angles to those planes. As a check, the sums were repeated with lines of half as many, and with a Fourier series that is smoother from one line to the next, each time with other random shifts. That changes the given tables of Seebeck coefficients and conductivities by 1% or less, with a coefficient's size taken as at least 86 μV/K and at most 500.", "The undoped values hang on the gap, and the coefficient above all on the assumption that electrons and holes have the same relaxation time. At 600 and 900 K they hold only for a perfect crystal, since a real one's defects can outnumber so few carriers. At 300 K so few carriers cross the gap that they aren't given.", "A null Seebeck coefficient at one doping is where the Fermi level would lie over 0.5 eV beyond the gap, which wasn't calculated.", "The highest power factor is sought among the dopings of 10¹⁷ to 10²¹ per cm³ that give the coefficient the carriers' own sign, and leave the Fermi level within 0.5 eV of the gap. At 900 K it is still rising at one of those limits. At 900 K its coefficient is under 100 μV/K in size, so the carriers' own conduction of heat would leave a poor thermoelectric."]}, "run_times": {"this_property": ["r²SCAN+SOC single point with band energies, 3 runs (8 atoms, 75 k-points): from 9 s (bands at 30 k-points) to 20 s (bands at 102 k-points) on 16 vCPUs (AMD EPYC), summing to 46 s.", "r²SCAN+SOC single point with band energies (8 atoms, 75 k-points, bands at 7 k-points): 15 s on 4 vCPUs (Intel Xeon).", "r²SCAN+SOC single point with band energies, 2 runs (8 atoms, 75 k-points): 2.4 min (bands at 138 k-points) and 2.6 min (bands at 139 k-points) on 4 vCPUs (Intel Xeon).", "BoltzTraP2, band interpolation and Boltzmann transport, 3 runs (8 atoms, 7 bands): from 13 s (258 irreducible k-points) to 20 s (457 irreducible k-points) on 4 vCPUs (AMD EPYC), summing to 48 s.", "BoltzTraP2, band interpolation and search for valleys (8 atoms, 7 bands, 186 irreducible k-points): 5 s on 4 vCPUs (AMD EPYC).", "Together these used 37 vCPU-minutes."]}}